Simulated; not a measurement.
{"formula": "Pr3SbO7", "space_group": "Cmcm", "property": "effective masses", "method": {"name": "r²SCAN without spin–orbit coupling or phonons, as the bare bands' conductivity masses, averaged over each edge's carriers at 300 K", "program": "Our DFT code and BoltzTraP2 26.3.1", "known_error": "We have no test with 4f electrons in the core, and in our tests against HSE06 with spin–orbit coupling, r²SCAN's mean masses were 8% off for the electrons of 12 semiconductors and 13% off for the holes of nine, which were mostly too light."}, "notes": ["A carrier's mass is the harmonic mean over directions.", "The distance to the next band is the least at one k-point, among the states within 0.1 eV of the edge.", "Real 4f levels, which are left out, can lie within the gap, and then take the place of a band edge.", "Coordinates of k are in the reciprocal axes of the conventional cell.", "The remaining notes are on the crystal's structure and ground state.", "Pr is calculated as trivalent, with its 4f electrons held in the core, so their moment and levels are left out. Its PAW file is pslibrary's, regenerated with an added f projector that was set by agreement with VASP.", "Pr's filled 4f level can really lie above the anions' bands, and narrow the gap greatly.", "The gap in r²SCAN is usually too narrow, unless a real 4f level lies inside it.", "The ground state's values with spin–orbit coupling are our DFT code's without it, plus the changes that VASP finds in r²SCAN, since our DFT code can't add it with our PAW files that hold 4f electrons in the core."], "values": {"electron_mass_mₑ": 0.57, "electron_masses_by_direction_mₑ": {"along a": 0.48, "along b": 0.61, "along c": 0.64}, "electron_density_of_states_mass_mₑ": 0.55, "effective_density_of_conduction_states_at_300_K_per_cm3": 1e+19, "conduction_bottom_at": "Γ", "distance_to_the_next_conduction_band_eV": 1.06, "hole_mass_mₑ": 1.9, "hole_masses_by_direction_mₑ": {"along b": 1.0, "along a": 2.5, "along c": 5.6}, "hole_density_of_states_mass_mₑ": 2.4, "effective_density_of_valence_states_at_300_K_per_cm3": 9.5e+19, "valence_top_at": "zone-boundary point k = (1, 0, 0)", "distance_to_the_next_valence_band_eV": 0.02}, "structure": {"cell": {"a": 11.05, "b": 7.595, "c": 7.716}, "sites": [["Pr", "4a", 0, 0, 0], ["Pr", "8g", 0.226, 0.2959, 0.25], ["Sb", "4b", 0, 0.5, 0], ["O", "4c", 0, 0.4221, 0.25], ["O", "8g", 0.1314, 0.0219, 0.25], ["O", "16h", 0.125, 0.3158, 0.5346]], "relaxed_in": "r²SCAN", "starting_structure": "a calculated one from the Materials Project"}, "ground_state": {"method": "r²SCAN", "program": "our DFT code", "energy_above_hull_meV_per_atom": 0, "magnetic_order_without_4f_moments": "none"}, "run_times": {"this_property": ["Our DFT code, r²SCAN single point with band energies, 5 runs (22 atoms, 36 k-points): from 9 s (bands at 39 k-points) to 30 s (bands at 320 k-points) on 16 vCPUs (AMD EPYC), summing to 90 s.", "BoltzTraP2, band interpolation and Boltzmann transport (22 atoms, 5 bands, 305 irreducible k-points): 4 s on 4 vCPUs (Intel Xeon).", "Together these used 24 vCPU-minutes."]}}